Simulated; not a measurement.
{"formula": "YOF", "space_group": "R-3m", "property": "point defect", "of": {"defect": "O vacancy"}, "method": {"name": "r²SCAN supercell at one k-point, searched from several starting structures in PBEsol, corrected for its size, and set against HSE06's band edges, with the energies of the states that are stable or nearly so from a larger supercell of 132 atoms", "program": "VASP 6.6.1, with our DFT code for the band edges and the permittivity, and pydefect 0.10.1 for the correction", "known_error": "Seven anion vacancies' levels were 0.6 eV from measured ones on average; formation energies were 0.5 eV off for Schottky and Frenkel pairs, nearly all in halides, and a like calculation of neutral oxygen vacancies was 0.8 eV off; those tests had no larger supercell."}, "notes": ["Charges from +2 to −4 were calculated, in a supercell of 66 atoms whose images lie 10.0 Å apart. There, at one mean-value k-point, away from Γ, VASP relaxed 15 defect structures with PBEsol, and then, with r²SCAN, the best at each charge that the defect held. A relaxation stops, often at its first step in the second functional, once it is predicted to gain under 4 meV more in the first or 8 meV in the second, and that gain is counted. One that runs out of steps may have up to 50 meV left. The size correction (after Kumagai and Oba) uses a static permittivity of 11.7 to 12.5 by axis.", "The remaining notes are on the crystal's structure and ground state.", "The gap in r²SCAN is typically 20 to 30% too narrow, by our tests."], "caution": "Some of these results are doubtful; see the notes after them.", "values": {"host_band_gap_eV": 6.64, "stable_charges": [2, 1, 0, -1, -2], "further_charges_may_be_stable": true, "transition_levels": [{"charges": "+2/+1", "above_valence_band_eV": 4.39, "below_conduction_band_eV": 2.26}, {"charges": "+1/0", "above_valence_band_eV": 4.79, "below_conduction_band_eV": 1.86}, {"charges": "0/-1", "above_valence_band_eV": 5.96, "below_conduction_band_eV": 0.68}, {"charges": "-1/-2", "above_valence_band_eV": 6.23, "below_conduction_band_eV": 0.41}], "formation_energy_with_fermi_level_at_valence_band_top_eV": {"+2": -8.47, "+1": -4.09, "0": 0.7, "-1": 6.66, "-2": 12.89}, "formation_energy_with_fermi_level_in_mid_gap_eV": -1.83, "growth_for_these_energies": {"favours_the_defect": "most", "chemical_potentials_from_elements_at_0_K_eV": {"O": -6.6}, "in_equilibrium_with": ["elemental Y", "solid Y₃O₂F₅ (structure by analogy)"]}, "opposite_growth": {"chemical_potentials_from_elements_at_0_K_eV": {"O": -1.1}, "in_equilibrium_with": ["O₂ gas at 1000 K and 1 bar"], "adds_to_formation_energy_eV": 5.5}, "unpaired_electrons": {"+2": 0, "+1": 1, "0": 0, "-1": 1, "-2": 0}, "capture_of_a_carrier": {"charge_before": 1, "captures": "hole", "zero_phonon_line_eV": 4.39, "relaxation_energy_eV": 1.87, "mean_phonon_energy_meV": 41, "huang_rhys_factor": 45.5, "classical_barrier_to_nonradiative_capture_eV": 0.85, "emission_peak_if_radiative_eV": 2.52, "emission_width_at_300_K_eV": 0.8}}, "structure": {"cell": {"a": 3.797, "c": 18.905}, "sites": [["Y", "6c", 0, 0, 0.2415], ["O", "6c", 0, 0, 0.1213], ["F", "6c", 0, 0, 0.3696]], "relaxed_in": "r²SCAN", "starting_structure": "a measured one from the Crystallography Open Database"}, "ground_state": {"method": "r²SCAN", "program": "our DFT code", "energy_above_hull_meV_per_atom": 0, "magnetic_order": "none"}, "notes_on_the_results": {"notes": ["Aligned by the mean electrostatic potential, HSE06's valence-band top lies 0.75 eV below r²SCAN's, and its conduction-band bottom 0.39 eV above r²SCAN's, whose gap is 5.50 eV with the supercell's settings. Unless it is said below, a deep level stays put while those edges move, so its depth changes by that edge's shift.", "With r²SCAN, VASP also relaxed the states that are stable or nearly so in a larger supercell, of 132 atoms whose images lie 12.8 Å apart, and corrected them likewise. That changed their energies by −0.18 eV at +2, −0.03 eV at +1, 0.00 eV at 0, +0.04 eV at −1, +0.09 eV at −2, +0.10 eV at −3 and +0.20 eV at −4. The results include those changes, while the structures, the relaxation that follows a capture and any other state's energy are the first cell's. Counting from the valence-band top, the first cell alone gave (+2/+1) at 4.24 eV; (+1/0) at 4.75 eV; (0/−1) at 5.93 eV; (−1/−2) at 6.17 eV; (−2/−3) at 6.39 eV. Not all of that is settled. A still larger cell might move (+2/+1) and the formation energy by up to as much again, either way.", "At a charge of +2, its 4 nearest Y (at first 2.26 Å away) move about 0.25 Å outwards, and its 3 nearest F (at first 2.72 Å away) move about 0.5 Å inwards. At a charge of +1, with one unpaired electron and 77% of the atoms' spin on four Y, its 4 nearest Y (at first 2.26 Å away) move about 0.1 Å outwards, and its 3 nearest F (at first 2.72 Å away) move about 0.15 Å inwards. At a charge of 0, its 4 nearest Y (at first 2.26 Å away) move by under 0.05 Å on average, and its 3 nearest F (at first 2.72 Å away) move about 0.05 Å inwards. At a charge of −1, with one unpaired electron and 49% of the atoms' spin on three Y, its 4 nearest Y (at first 2.26 Å away) move about 0.05 Å inwards, and its 3 nearest F (at first 2.72 Å away) move by under 0.05 Å on average. At a charge of −2, its 4 nearest Y (at first 2.26 Å away) move about 0.05 Å inwards, and its 3 nearest F (at first 2.72 Å away) move about 0.05 Å inwards.", "At a charge of +1 the defect can capture a hole from the valence-band top, which frees 4.39 eV. The atoms then move, by 3.9 amu^½ Å in mass-weighted distance, and give 1.87 eV to phonons, so the emission peaks at 2.52 eV. Of that relaxation, 0.52 eV is the correction for the cell's size, mostly for the ions' polarisation beyond it. The motion and its forces are only those within the cell. By the forces that set off that motion, the phonons' mean energy is 41 meV, and so the Huang–Rhys factor is 45. That makes the band 0.65 eV wide at half its height in the cold, and 0.80 eV at 300 K. The two states' parabolas cross 0.85 eV up, which is the classical barrier to capture without light. Any error in HSE06's gap passes into these energies. Stiff modes rule the phonons' mean energy, so the Huang–Rhys factor is a lower bound. The hole is taken from its band's edge, though by this method it first traps itself in this crystal, by 0.97 eV, which would lower the zero-phonon line by as much. In our tests in GaN, this method's emission peaks were 0.15 to 0.9 eV too low.", "A charge more negative than −2 would be unusual for this defect, and isn't counted. Its last electrons may be trapped on the host's atoms beside it. With the Fermi level at the valence-band top, F on O's site and a distant vacancy of F together cost 0.7 eV less, so there this vacancy may turn into such a pair. Whether a charge more negative than −2 is stable isn't known, since that turns on an energy that this method can't give.", "These numbers aren't settled, and are only for information. With the Fermi level at the valence-band top, the formation energy came out at 19.28 eV at a charge of −3 and 26.07 eV at −4. Counted from the valence-band top, the runs put the level (−2/−3) at 6.40 eV.", "F₂ and O₂ are taken as no richer than at 1000 K and 1 bar, and all else is at 0 K. With the Fermi level less than 4.24 eV above the valence-band top, or less than 0.20 eV below the conduction-band bottom, its energy is below zero, so it would form until it had pushed the Fermi level back.", "By this method, the last electron at a charge of −1 and −2 is bound hardly more deeply, if at all, than one that traps itself in the perfect crystal, which gains perhaps 0.66 eV with its self-interaction avoided. So it may belong or pass to the host, and those charges may not be stable. HSE06 often makes so wide a gap too narrow, by a few tenths of an eV or, in the widest, by over 2 eV, so levels may lie further from one edge or both than is given, and one just inside the true gap may be missed. The edges' error also passes into the formation energies of charged states, and of those with a shallow or localised carrier."]}, "run_times": {"this_property": ["Our DFT code, r²SCAN single point (6 atoms, 108 k-points): 3 s on 4 vCPUs (AMD EPYC).", "Our DFT code, HSE06 single point with band energies (6 atoms, 64 k-points, bands at 4 k-points): 24 s on 16 vCPUs (Intel Xeon).", "Our DFT code, r²SCAN single point with band energies (6 atoms, 256 k-points, bands at 4 k-points): 3 s on 4 vCPUs (AMD EPYC).", "Our DFT code, r²SCAN DFPT Γ-point phonons, permittivity and Born charges with their ground state (6 atoms, 108 k-points, 108-point k-mesh for the density and further k-points of its own for the field's response): 9 s on 4 vCPUs (AMD EPYC).", "pydefect, finite-size charge corrections, 27 runs: 2 to 3 s each on 4 vCPUs, summing to 66 s.", "Its runs, timed or not, include those on the perfect crystal, and any on an element, but not those behind its hull of competing phases."]}}